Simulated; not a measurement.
{"formula": "RuP4", "space_group": "P-1", "property": "the gap and the moments in HISS, a hybrid with two range separations", "method": {"name": "a middle-range hybrid, starting from the crystal as relaxed in r²SCAN", "program": "dft", "run_in": "HISS", "in_general": "HISS has exact exchange only at middle range (Lucero et al., 2012). Spin–orbit coupling and zero-point motion are left out. Allowing for those, in our tests it usually beat HSE06 in main-group semiconductors above 1.5 eV (tetrahedral ones mostly within 0.3), copper and silver halides, and wide-gap ionic crystals, though there it stays too narrow. Narrower gaps were too wide, and transition-metal oxides' by up to 3 eV. The DFT code gives the levels and the moments, and our own scripts find the band edges among them.", "caveats": ["The authors of HISS fitted its three parameters partly to the band gaps of a small set of solids, and this crystal may have been among them."]}, "notes": ["The DFT code calculated the crystal as relaxed in r²SCAN, with no atom moved, in HISS, which has exact exchange only at middle range, on PBE: at most 36%, where two electrons are 0.8 Å apart, and none where they meet or are far apart."], "values": {"band_gap_by_HISS_in_eV": 2.4, "excess_of_the_least_direct_gap_over_the_band_gap_by_HISS_in_eV": 0.22}, "structure": {"cell": {"a": 4.732, "b": 7.17, "c": 7.548, "alpha": 111.1, "beta": 90.37, "gamma": 100.52}, "sites": [["Ru", "1a", 0, 0, 0], ["Ru", "2i", 0.0587, 0.6265, 0.3291], ["P", "2i", 0.1787, 0.1616, 0.7849], ["P", "2i", 0.2059, 0.7042, 0.8759], ["P", "2i", 0.273, 0.4272, 0.4508], ["P", "2i", 0.3409, 0.914, 0.5625], ["P", "2i", 0.3912, 0.1691, 0.2316], ["P", "2i", 0.4016, 0.6317, 0.0993]], "relaxed_in": "r²SCAN", "starting_structure": "a measured one from the Crystallography Open Database"}, "notes_on_the_results": {"notes": ["Band gap (HISS): 2.40 eV, indirect, from a point near k = (−0.23, 0.37, 0.23) to a point near k = (−0.18, 0.06, 0.36). At their nearest, the two edges' k-points lie 0.28 Å⁻¹ apart. The least direct gap is 2.61 eV, at a point near k = (−0.22, 0.3, 0.22). r²SCAN's own gap is 1.31 eV, and its least direct gap is 1.50 eV. Here k is in the reciprocal axes of the conventional cell."]}, "run_times": {"this_calculation": ["HISS single point with band energies (15 atoms, 72 k-points, bands at 12 k-points): 4.7 min on 16 vCPUs (Intel Xeon)."]}}